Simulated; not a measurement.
{"formula": "W", "space_group": "Im-3m", "property": "the elastic constants, and the bulk, shear and Young's moduli", "method": {"name": "small strains, starting from the crystal as relaxed in r²SCAN+D3", "program": "our DFT code", "run_in": "r²SCAN+D3", "as_run": ["Our DFT code strained the relaxed crystal, in r²SCAN+D3."], "in_general": "The cell is strained slightly along each independent direction, its atoms are relaxed, and the elastic constants are read from the stresses, in the ground state's own method and magnetic order. The moduli are Hill's means for a dense polycrystal at 0 K. They say how a perfect crystal gives at first, and nothing of when it yields or breaks. Our DFT code, VASP or ABINIT gives the forces and stresses, and our own scripts fit the constants to them. Outside our DFT code they also relax the atoms, and they correct VASP's stress for its cutoff."}, "notes": ["Our DFT code strained the relaxed crystal, in r²SCAN+D3."], "structure": {"cell": {"a": 3.158}, "sites": [["W", "2a", 0, 0, 0]], "relaxed_in": "r²SCAN+D3", "starting_structure": "a measured one from the Crystallography Open Database"}, "values": {"bulk_modulus_in_GPa": 329, "shear_modulus_in_GPa": 167, "Young's_modulus_in_GPa": 429}, "notes_on_the_results": {"notes": ["Elastic constants in GPa (atoms relaxed under strains of about 2%): C₁₁ = 570, C₁₂ = 208, C₄₄ = 158.", "A polycrystal, by Hill's mean: bulk modulus 329 GPa, shear modulus 167 GPa, Young's modulus 429 GPa, Poisson's ratio 0.28."]}, "run_times": {"this_calculation": ["Our DFT code, r²SCAN+D3 relaxation in a fixed cell for the elastic constants, 2 runs (1 atom, 30×30×30 k-mesh, 1 step): 6 to 10 s each on 16 vCPUs."]}}